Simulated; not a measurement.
{"formula": "TlAsS2", "space_group": "P2_1/c", "property": "the gap and the moments in a hybrid functional", "method": {"name": "a hybrid functional, starting from the crystal as relaxed in r²SCAN+rVV10", "program": "dft", "settings": {"hybrid": "r2SCANh"}, "run_in": "r²SCANh", "as_run": ["The DFT code calculated the crystal as relaxed in r²SCAN+rVV10, with no atom moved, in r²SCANh, which has 10% exact exchange at every range, with the rest of exchange and correlation from r²SCAN."], "in_general": "Bands and any moments are made self-consistent in the hybrid from the ground state's magnetic order, with atoms held and without spin–orbit coupling. The less a crystal screens, the more exact exchange it needs. In our tests against 125 nonmagnetic solids' measured gaps, HSE06 was mostly nearer where PBE0 gave under 5 eV, which averaged 0.5 too wide. PBE0 was nearer above. Beyond 6.5 eV both fell short. The DFT code gives the levels and the moments, and our own scripts find the band edges among them.", "caveats": ["Spin–orbit coupling, which is left out, may narrow this gap. In our tests on 202 insulators with thallium, pooled over methods from PBE and r²SCAN to hybrids and G₀W₀, it took 0.15 eV off the gap in the median, and up to 1.0."]}, "notes": ["The DFT code calculated the crystal as relaxed in r²SCAN+rVV10, with no atom moved, in r²SCANh, which has 10% exact exchange at every range, with the rest of exchange and correlation from r²SCAN."], "values": {"band_gap_by_r²SCANh_in_eV": 2.26}, "structure": {"cell": {"a": 6.097, "b": 11.36, "c": 12.3, "beta": 104.65}, "sites": [["Tl", "4e", 0.165, 0.1864, 0.0539], ["Tl", "4e", 0.2677, 0.5572, 0.8992], ["As", "4e", 0.2244, 0.6648, 0.1941], ["As", "4e", 0.4635, 0.0886, 0.8632], ["S", "4e", 0.1874, 0.5577, 0.6497], ["S", "4e", 0.2679, 0.0388, 0.681], ["S", "4e", 0.2788, 0.6851, 0.3754], ["S", "4e", 0.421, 0.2109, 0.3319]], "relaxed_in": "r²SCAN+rVV10", "starting_structure": "a measured one from the Crystallography Open Database"}, "notes_on_the_results": {"notes": ["Band gap (r²SCANh): 2.26 eV, indirect, from a point near k = (0.42, 0.04, −0.42) to Γ. The least direct gap is 2.45 eV, at a point near k = (0.48, 0, −0.15). Spin–orbit coupling, which is left out, may narrow this gap. In our tests on 202 insulators with thallium, pooled over methods from PBE and r²SCAN to hybrids and G₀W₀, it took 0.15 eV off the gap in the median, and up to 1.0. r²SCAN+rVV10's own gap is 1.74 eV, and its least direct gap is 1.91 eV. Here k is in the reciprocal axes of the conventional cell."]}, "run_times": {"this_calculation": ["r²SCANh single point with band energies (32 atoms, 12 k-points, bands at 10 k-points): 57 s on 32 vCPUs (AMD EPYC)."]}}